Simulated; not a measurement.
{"formula": "BaMgAsF", "space_group": "P4/nmm", "property": "point defect", "of": {"defect": "As vacancy"}, "method": {"name": "DD-RSH-CAM supercell at one k-point, with the atoms held where r²SCAN left them after a search in PBEsol, and corrected for its size", "program": "VASP 6.6.1, with our DFT code for the band gap and the permittivities, and pydefect 0.10.1 for the correction", "known_error": "Seven anion vacancies' levels were 0.2 eV from measured ones on average."}, "notes": ["Charges from +3 to −1 were calculated, in a supercell of 48 atoms whose images lie 9.8 Å apart. There, at one mean-value k-point, away from Γ, VASP relaxed twelve defect structures with PBEsol, and then, with r²SCAN, the best at each charge that the defect held. A relaxation stops, often at its first step in the second functional, once it is predicted to gain under 4 meV more in the first or 8 meV in the second, and that gain is counted. One that runs out of steps may have up to 50 meV left. The size correction (after Kumagai and Oba) uses a static permittivity of 13.1 to 13.7 by axis.", "In our tests on seven alkali halides, DD-RSH-CAM's gap was within 0.45 eV of the measured one in five, and 0.8 and 1.3 eV too wide in the two fluorides. So this gap may be too wide, and levels may lie nearer one edge or both than is given.", "The remaining notes are on the crystal's structure and ground state.", "The gap in r²SCAN is typically 20 to 30% too narrow, by our tests."], "caution": "Some of these results are doubtful; see the notes after them.", "structure": {"origin_choice": 2, "cell": {"a": 4.397, "c": 9.608}, "sites": [["Ba", "2c", 0.25, 0.25, 0.346], ["Mg", "2a", 0.75, 0.25, 0], ["As", "2c", 0.25, 0.25, 0.8401], ["F", "2b", 0.75, 0.25, 0.5]], "relaxed_in": "r²SCAN", "starting_structure": "a calculated one, made by putting other elements into a structure from the Materials Project or the Crystallography Open Database and relaxing it with the learned potential PET-OMat"}, "values": {"host_band_gap_eV": 2.63, "stable_charges": [3, 2, 1, 0], "further_charges_may_be_stable": true, "transition_levels": [{"charges": "+3/+2", "above_valence_band_eV": 0.34, "below_conduction_band_eV": 2.29}, {"charges": "+2/+1", "above_valence_band_eV": 0.86, "below_conduction_band_eV": 1.77}, {"charges": "+1/0", "above_valence_band_eV": 2.29, "below_conduction_band_eV": 0.34}]}, "ground_state": {"method": "r²SCAN", "program": "our DFT code", "energy_above_hull_meV_per_atom": 0, "magnetic_order": "none"}, "notes_on_the_results": {"notes": ["VASP then ran DD-RSH-CAM on five of the defect's structures and on the perfect cell, with the atoms held. Those are the states that were stable in r²SCAN or might become so, and the hybrid hasn't tested any other charge. The valence-band top is the perfect cell's highest level, moved by r²SCAN's step from its k-point to the true top, and the gap of 2.6 eV is DD-RSH-CAM's by our DFT code. DD-RSH-CAM's share of exact exchange falls from 100% at short range to 18% at long range, which is the inverse of the crystal's electronic permittivity, and is half way between at 0.4 Å.", "As the Fermi level rises through the gap, the defect's charge goes from +3 to +2, then +1, then 0. (+3/+2) lies 0.34 eV above the valence-band top and 2.29 eV below the conduction-band bottom. (+2/+1) lies 0.86 eV above the valence-band top and 1.77 eV below the conduction-band bottom. (+1/0) lies 2.29 eV above the valence-band top and 0.34 eV below the conduction-band bottom. No negative state was found to be stable in the gap (though the crossing (0/−1) lies only 0.04 eV inside the conduction band).", "Counting from the valence-band top, the study from r²SCAN's energies, in HSE06's gap of 2.2 eV, has (+2/+1) at 0.55 eV; (+1/0) at 1.94 eV. That puts (+2/+1) 1.65 eV and (+1/0) 0.26 eV below HSE06's conduction-band bottom.", "At a charge of +3, its 4 nearest Mg (at first 2.68 Å away) move about 0.3 Å outwards. At a charge of +2, with one unpaired electron and 69% of the atoms' spin on six As and two Mg, its 4 nearest Mg (at first 2.68 Å away) move about 0.15 Å outwards. At a charge of +1, its 4 nearest Mg (at first 2.68 Å away) move about 0.05 Å outwards. At a charge of 0, with one unpaired electron and 67% of the atoms' spin on two Mg, two Ba and two As, its 4 nearest Mg (at first 2.68 Å away) move about 0.05 Å inwards.", "The study in r²SCAN has these doubts, which the hybrid hasn't tested. With the Fermi level at the valence-band top, F on As's site and a distant vacancy of F together cost 0.9 eV less, so there this vacancy may turn into such a pair."]}, "run_times": {"this_property": ["Our DFT code, r²SCAN DFPT permittivity and Born charges with their ground state (8 atoms, 72 k-points, further k-points of its own for the field's response): 53 s on 4 vCPUs (AMD EPYC).", "Our DFT code, RPA@r²SCAN dielectric matrix at one q-point with its ground state (8 atoms, 4 k-points, 775 empty bands, 150 eV screening cutoff): 11 s on 16 vCPUs (AMD EPYC).", "Our DFT code, DD-RSH-CAM single point (8 atoms, 64 k-points): 16 s on 16 vCPUs (AMD EPYC).", "Our DFT code, r²SCAN single point (8 atoms, 64 k-points): 8 s on 4 vCPUs (AMD EPYC).", "Our DFT code, HSE06 single point (8 atoms, 64 k-points): 23 s on 16 vCPUs (AMD EPYC).", "Our DFT code, r²SCAN single point with band energies (8 atoms, 147 k-points, bands at 4 k-points): 8 s on 4 vCPUs (AMD EPYC).", "Our DFT code, r²SCAN DFPT Γ-point phonons, permittivity and Born charges with their ground state (8 atoms, 72 k-points, further k-points of its own for the field's response): 32 s on 16 vCPUs (AMD EPYC).", "pydefect, finite-size charge corrections, 17 runs: 2 to 4 s each on 4 vCPUs (AMD EPYC), summing to 40 s.", "Its runs, timed or not, include those on the perfect crystal, and the semilocal search for the defect's structures."]}}